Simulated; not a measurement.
{"formula": "Sr3CaZn2", "space_group": "P4mm", "property": "Bader charges", "method": {"name": "r²SCAN, with Bader's analysis of the density", "program": "our DFT code", "known_error": "In our tests on over 100 crystals, our DFT code's and VASP's mean charges of an element differed by 0.01 e in the median, and by about 0.3 e at most, in perchlorates, where our DFT code's match a calculation with all the electrons."}, "notes": ["Sites are numbered by element in the order of the structure's list, and are given only where an element's atoms differ by 0.05 e or more.", "A Bader charge is not an oxidation state: in a salt it's usually smaller, and in an alloy it also counts how the atoms share the space.", "Our own script averages the atoms' charges, and gives any maximum of the density on a bond between two like atoms of a non-metal or metalloid to those atoms.", "Electrons between the atoms, as in an electride, count as an atom's unless the density has a maximum there."], "values": {"mean_charges_e": {"Sr": 1.0, "Ca": 0.95, "Zn": -1.98}, "charges_of_unlike_sites_e": {"Sr1": 1.07, "Sr2": 0.98, "Sr3": 0.96, "Zn1": -2.0, "Zn2": -1.95}, "mean_basin_volumes_Å3": {"Sr": 29.1, "Ca": 25.1, "Zn": 50.0}}, "structure": {"cell": {"a": 3.899, "c": 13.984}, "sites": [["Sr", "1a", 0, 0, 0], ["Sr", "1a", 0, 0, 0.2688], ["Sr", "1b", 0.5, 0.5, 0.5167], ["Ca", "1b", 0.5, 0.5, 0.7737], ["Zn", "1a", 0, 0, 0.657], ["Zn", "1b", 0.5, 0.5, 0.1349]], "relaxed_in": "r²SCAN", "starting_structure": "a calculated one from the Open Quantum Materials Database"}, "ground_state": {"method": "r²SCAN", "program": "our DFT code", "energy_above_hull_meV_per_atom": 29, "magnetic_order": "none"}, "run_times": {"this_property": ["Our DFT code, r²SCAN single point with Bader charges (6 atoms, 400 k-points): 17 s on 4 vCPUs (AMD EPYC)."]}}